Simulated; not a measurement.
{"formula": "AgAuIn", "space_group": "P4/nmm", "property": "optical response and colour of a metal", "method": {"name": "r²SCAN", "program": "dft", "known_error": "In our tests on 21 metals, its reflectance near 633 nm missed the measured one by 4 percentage points in the median, but by 19 to 28 in copper, TiN and AuAl₂, and in an earlier test by 38 in VN."}, "notes": ["The spectrum is that of independent particles, without local fields or spin–orbit coupling. The free electrons' damping isn't calculated, but taken as 0.1 eV. The transitions between bands are smeared by 0.1 eV, and their lifetimes, which would smooth peaks and dips, are left out.", "A reflectance is a flat surface's at normal incidence, and the colour is that of its mirror reflection in daylight. They and ε are means over polarisations. The film is free-standing and has that mean ε, and the sunlight is AM1.5G. The sphere is far smaller than the wavelength, and a value for a range is a mean over photon energy.", "r²SCAN puts the filled d bands of Ag and Au too high, so any transitions from them begin too low, in a true metal by some tenths of an eV.", "The lowest plasmon is taken as the first energy at which ε₁ rises through zero with an ε₂ under 2, or under 5 if that zero is sharp. The strongest peak of energy loss can lie far higher. Over 8 eV ε₁ often grazes zero, so the plasmon can be many eV wide, and another zero could have counted. Its energy hasn't been tested against measurement."], "caution": "The crystal's structure or ground state is in some doubt; see the notes after the results.", "structure": {"origin_choice": 2, "cell": {"a": 3.671, "c": 8.65}, "sites": [["Ag", "2c", 0.25, 0.25, 0.0751], ["Au", "2c", 0.25, 0.25, 0.4099], ["In", "2c", 0.25, 0.25, 0.7424]], "relaxed_in": "r²SCAN", "starting_structure": "a calculated one from the Alexandria database"}, "values": {"unscreened_plasma_energy_of_free_electrons_eV": 8.13, "least_unscreened_plasma_energy_over_polarisations_eV": 6.77, "polarisation_of_plasmon_and_onset": "across c", "lowest_plasmon_eV": 9.13, "interband_onset_eV": null, "reflectance_percent": {"450 nm": 67, "550 nm": 69, "633 nm": 78, "650 nm": 80}, "permittivity_at_633_nm": {"ε1": -17, "ε2": 9.9}, "interband_ε2": {"0.5 eV": 51, "0.75 eV": 51, "1 eV": 29, "1.25 eV": 18, "1.5 eV": 14, "2 eV": 8.9, "3 eV": 9.2, "5 eV": 3.5}, "plasmonic_quality_−ε1/ε2_at_633_nm": 1.7, "colour_CIELAB": {"L*": 87, "a*": 3, "b*": 3, "C*": 4}, "sunlight_absorbed_by_an_opaque_piece_percent": 20, "daylight_through_a_10_nm_film_percent": 31, "width_of_hyperbolic_range_eV": 0.0, "absorption_of_a_small_sphere_in_water_um2_per_um3": {"400 to 700 nm": 16, "700 to 1350 nm": 2.1}, "mean_interband_ε2_from_800_to_2500_nm": 33}, "ground_state": {"method": "r²SCAN", "program": "dft", "energy_above_hull_meV_per_atom": 86, "magnetic_order": "none"}, "notes_on_the_results": {"notes": ["The free electrons' plasma energy is 8.13 eV (8.7 across c and 6.8 along c). The plasmon is given for light polarised across c, where the crystal conducts best. With the transitions between bands, the lowest plasmon lies at 9.13 eV, where that polarisation's ε₁ rises through zero and ε₂, with the free electrons' part, is 1.9.", "For light polarised across c, the ε₂ of the transitions between bands is already over 1 at 0.3 eV, the lowest energy that is looked at, so no onset is given. A clear window, in which it stays under 1 just above the plasmon, is looked for only where the plasmon lies under 5 eV.", "At 633 nm, by axis, ε is −21 + 9.5i across c and −9.3 + 11i along c. Depending on the polarisation, it reflects 84% across c and 66% along c, a contrast of 19 points by the unrounded values.", "The absorption of a small sphere of it in water has no strong, clear peak between 0.5 and 5 eV, but rises to 136 μm² per μm³ by 5 eV. The sphere's plasmon needs ε₁ near −3.5 and a small ε₂.", "The remaining notes are on the crystal's structure and ground state.", "Another structure of this formula, one from Alexandria in space group I4mm, lies 23 meV per atom below the crystal."]}, "run_times": {"this_property": ["r²SCAN single point with independent-particle optics (6 atoms, 486 k-points, 89 bands, k·p interpolation between the k-points): 44 s on 4 vCPUs (AMD EPYC)."]}}